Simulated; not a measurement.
{"formula": "ZrNbNiP", "space_group": "P2_1/m", "property": "Bader charges", "method": {"name": "r²SCAN, with Bader's analysis of the density", "program": "our DFT code", "known_error": "In our tests on over 100 crystals, our DFT code's and VASP's mean charges of an element differed by 0.01 e in the median, and by about 0.3 e at most, in perchlorates, where our DFT code's match a calculation with all the electrons."}, "notes": ["A Bader charge is not an oxidation state: in a salt it's usually smaller, and in an alloy it also counts how the atoms share the space.", "Our own script averages the atoms' charges, and gives any maximum of the density on a bond between two like atoms of a non-metal or metalloid to those atoms.", "Electrons between the atoms, as in an electride, count as an atom's unless the density has a maximum there."], "values": {"mean_charges_e": {"Zr": 1.52, "Nb": 1.05, "Ni": -1.13, "P": -1.44}, "mean_basin_volumes_Å3": {"Zr": 14.0, "Nb": 15.0, "Ni": 15.6, "P": 17.6}}, "structure": {"cell": {"a": 5.073, "b": 3.582, "c": 7.282, "beta": 110.26}, "sites": [["Zr", "2e", 0.2074, 0.25, 0.4264], ["Nb", "2e", 0.1959, 0.25, 0.9314], ["Ni", "2e", 0.6416, 0.25, 0.2755], ["P", "2e", 0.6428, 0.25, 0.7965]], "relaxed_in": "r²SCAN", "starting_structure": "a calculated one from the Open Quantum Materials Database"}, "ground_state": {"method": "r²SCAN", "program": "our DFT code", "energy_above_hull_meV_per_atom": 58, "magnetic_order": "none"}, "run_times": {"this_property": ["Our DFT code, r²SCAN single point with Bader charges (8 atoms, 756 k-points): 11 s on 16 vCPUs (AMD EPYC)."]}}